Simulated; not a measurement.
{"formula": "Li2PbO3", "space_group": "C2/c", "property": "effective masses", "method": {"name": "r²SCAN without spin–orbit coupling or phonons, as the bare bands' conductivity masses, averaged over each edge's carriers at 300 K", "program": "The DFT code and BoltzTraP2 26.3.1", "known_error": "In our tests against HSE06 with spin–orbit coupling, r²SCAN's mean masses were 8% off for the electrons of 12 semiconductors and 13% off for the holes of nine, which were mostly too light."}, "notes": ["A carrier's mass is the harmonic mean over directions.", "The distance to the next band is the least at one k-point, among the states within 0.1 eV of the edge.", "Coordinates of k are in the reciprocal axes of the conventional cell.", "The remaining notes are on the crystal's structure and ground state.", "The gap in r²SCAN is typically 20 to 30% too narrow, by our tests."], "caution": "Some of these results are doubtful; see the notes after them.", "values": {"electron_mass_mₑ": 0.42, "electron_masses_by_direction_mₑ": {"at 4° from the normal to the bc plane": 0.41, "across that direction": 0.42}, "electron_density_of_states_mass_mₑ": 0.41, "effective_density_of_conduction_states_at_300_K_per_cm3": 6.5e+18, "conduction_bottom_at": "Γ", "distance_to_the_next_conduction_band_eV": 1.03, "hole_mass_mₑ": 2.9, "hole_masses_by_direction_mₑ": {"at 8° from c": 1.9, "at 8° from the normal to the bc plane": 3.5, "along b": 4.6}, "hole_density_of_states_mass_mₑ": 14, "effective_density_of_valence_states_at_300_K_per_cm3": 1.3e+21, "valence_top_at": "zone-boundary point k = (0, 1, 0)", "distance_to_the_next_valence_band_eV": 0.0}, "structure": {"cell": {"a": 5.478, "b": 9.491, "c": 10.162, "beta": 100.23}, "sites": [["Li", "4c", 0.25, 0.25, 0], ["Li", "4e", 0, 0.5849, 0.25], ["Li", "8f", 0.2286, 0.4245, 0.4988], ["Pb", "4e", 0, 0.2488, 0.25], ["Pb", "4e", 0, 0.9162, 0.25], ["O", "8f", 0.121, 0.0819, 0.1287], ["O", "8f", 0.1292, 0.4109, 0.1249], ["O", "8f", 0.131, 0.2463, 0.6285]], "relaxed_in": "r²SCAN", "starting_structure": "a calculated one from the Open Quantum Materials Database"}, "ground_state": {"method": "r²SCAN", "program": "dft", "energy_above_hull_meV_per_atom": 9, "magnetic_order": "none"}, "notes_on_the_results": {"notes": ["A check of the slopes at some points suggests that the interpolation makes the holes about 11% too heavy.", "The remaining notes are on the crystal's structure and ground state.", "The crystal lies 9 meV per atom above another structure of this formula, one from the Materials Project in space group C2/c too but with its atoms arranged differently."]}, "run_times": {"this_property": ["r²SCAN single point with band energies, 5 runs (24 atoms, 40 k-points): from 8 s (bands at 72 k-points) to 26 s (bands at 320 k-points) on 16 vCPUs (AMD EPYC), summing to 99 s.", "r²SCAN single point with band energies (24 atoms, 40 k-points, bands at 1 k-point): 9 s on 4 vCPUs (AMD EPYC).", "BoltzTraP2, band interpolation and Boltzmann transport (24 atoms, 10 bands, 597 irreducible k-points): 9 s on 4 vCPUs (Intel Xeon).", "Together these used 28 vCPU-minutes."]}}